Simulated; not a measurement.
{"material": "amorphous Hf₂Si₂O₅N₂", "defect": "Cl in place of O", "method": "These results are calculated by density functional theory, in the hybrid HSE06 unless a key names another functional. The film is modelled by 6 periodic cells, with no surface, which were chosen from 12 for a low energy, a wide gap and few dangling bonds. First the learned potential PET-MAD-S 1.6 quenched them from the melt at about 70 K/ps, with springs to keep hot anions from pairing. r²SCAN then aged each by keeping whichever of over 100 local disturbances lowered it, and r²SCAN+rVV10 relaxed it to zero stress. Plain r²SCAN then relaxed its atoms once more. Each site is a random O atom of a cell. The film only relaxes about the defect, and isn't melted or annealed with it, so an impurity that was there during growth may be bonded otherwise. Our plane-wave PAW DFT code relaxed each charge at fixed volume and spin, first in r²SCAN (500 eV) from distorted starts and from the neighbouring charges' structures, and then in HSE06 (450 eV) from the best of those, at Γ. Spin–orbit coupling and zero-point motion are left out. Charged cells have Kumagai and Oba's correction, and vertical levels that of Gake et al., both in our own code, with the film's dielectric constants from perturbation theory in r²SCAN, at Γ in one to three of its cells.", "known_error": "In our tests, mostly on vacancies, H and main-group guests in oxides and nitrides, a site's thermodynamic level in HSE06 moved by 0.05 eV in VASP at the same structures (root mean square), by 0.2 in a cell four times as large, and by 0.2 with 60% more starts, which moved a mean of six sites by 0.1. Most hardly moved, and a few by 1 eV or more. Those starts moved HSE06's vertical levels by 0.4 eV, and formation energies in both HSE06 and r²SCAN by 0.2, apart from two sites in Si₃N₄. Where we compared them, HSE06's gaps of such cells lay from about 1.5 eV under measured ones (SiO₂ and AlN) to about 1 over (Nb₂O₅), so whether a level near an edge is in a real film's gap isn't settled.", "check_against_measurements": "We found no measured level of an identified defect in an amorphous nitride. In HSE06, eleven vertical levels in amorphous oxides were 0.9 eV from measured absorption, photoemission and detrapping energies (root mean square), which misses our bar of 0.6, though an absorption also has the attraction that these leave out. The error in a change was 1.2 eV, against 2.1 for predicting none. HSE06's thermodynamic levels in two silicate glasses failed against redox potentials in melts: under 80% of pairs were in order, and changes were worse than predicting none. A melt compensates each charge and these cells don't, and the errors follow the defect's charge, by about 1 eV for each unit.", "definitions": "A level is the Fermi level at which two relaxed charges are equal in energy, whatever barrier lies between them. A vertical level keeps the atoms of its first charge, and has no attraction between electron and hole. Each method's edges are its own highest filled and lowest empty levels of the same cell with nothing added. They can be tail states, and they and the film's own traps can lie on the miscoordinated atoms that a fast quench leaves. U is the level at which a charge gains an electron less that at which it loses one. It is given only at sites where every carrier is on or beside the defect, so its mean needn't be the difference of the mean levels. A carrier counts as spread if under about half of it lies in a sphere of 15 atoms' volume. So small a cell can't hold a shallow, hydrogen-like state. A state with no unpaired electron is spin-restricted. Each method has its own state of each charge, which is the lowest that it found, except that one with a spread carrier has to be 0.7 eV lower to count, and one with a carrier trapped elsewhere 0.5 eV. Charges that weren't tried can be lower, as the film itself can trap further carriers. A bond is any contact within 0.45 Å of the covalent radii's sum that no third atom bridges at over 80°. Formation energies have the Fermi level at the method's own valence edge, and exchange atoms with Cl₂ molecules and O₂ molecules. They leave out what the glass itself gained, where undoing the defect shows a gain. An atom's spin or share is that in its Voronoi cell.", "charges_tried": ["+1", "0", "−1"], "site": "1 of 6", "place_angstrom": [1.98, 7.05, 3.89], "bonds_of_the_O_that_was_there_in_r2scan": "Si at 1.62, Hf at 2.12, Hf at 2.29 Å", "the_host_cells_atoms_by_number_of_bonds_in_r2scan": {"Hf": {"5": 2, "6": 12, "7": 4, "8": 2}, "N": {"3": 13, "4": 7}, "O": {"2": 14, "3": 32, "4": 4}, "Si": {"4": 19, "5": 1}}, "structure_before_relaxing_made_from_the_r2scan_host": {"lattice_angstrom": [[10.863, -0.011, -0.057], [-0.015, 11.334, -0.1], [-0.055, -0.101, 10.907]], "positions_angstrom": {"Hf1": [5.56, 5.99, 1.09], "Hf2": [10.49, 3.2, 0.88], "Hf3": [9.52, 10.22, 4.13], "Hf4": [1.74, 9.05, 3.22], "Hf5": [0.62, 1.36, 3.34], "Hf6": [0.44, 8.53, 8.6], "Hf7": [5.23, 2.88, 7.37], "Hf8": [8.93, 10.75, 7.78], "Hf9": [5.59, 2.89, 0.11], "Hf10": [8.07, 7.49, 9.51], "Hf11": [2.62, 6.98, -0.05], "Hf12": [9.38, 11.02, 0.49], "Hf13": [0.85, 6.94, 5.87], "Hf14": [4.26, 0.03, 8.98], "Hf15": [10.67, 5.39, 9.51], "Hf16": [6.47, 11.1, 5.69], "Hf17": [3.27, 2.99, 2.27], "Hf18": [4.59, 8.29, 8.82], "Hf19": [2.56, 3.46, 9.36], "Hf20": [7.2, 9.18, 2.26], "N21": [7.0, 2.75, 9.11], "N22": [5.1, 4.14, 2.03], "N23": [2.23, 5.58, 9.17], "N24": [4.67, 9.85, 10.13], "N25": [9.68, 6.85, 2.06], "N26": [2.04, 5.26, 6.29], "N27": [10.22, 7.36, 10.27], "N28": [6.91, 11.38, 7.78], "N29": [9.02, 3.53, 5.25], "N30": [5.99, 0.71, 10.44], "N31": [1.25, 2.93, 7.61], "N32": [9.37, 4.76, 0.18], "N33": [6.93, 4.03, 6.92], "N34": [4.03, 9.88, 7.51], "N35": [10.29, 5.86, 4.64], "N36": [5.71, 10.43, 1.79], "N37": [9.92, 0.91, 4.51], "N38": [3.99, 7.01, 7.16], "N39": [10.77, 8.49, 4.27], "N40": [1.44, 8.73, 6.78], "O41": [5.97, 8.06, 5.44], "O42": [4.52, 6.98, 10.51], "O43": [7.49, 5.12, 2.25], "O44": [2.63, 1.54, 3.88], "O45": [8.59, 0.45, 9.8], "O46": [7.48, 9.78, 0.13], "O47": [3.98, 4.35, 7.9], "O48": [4.36, 6.35, 4.48], "O49": [6.58, 3.48, 4.19], "O50": [6.21, 7.43, 2.85], "O51": [7.31, 10.29, 3.91], "O52": [8.21, 5.63, 8.79], "O53": [10.8, 1.52, 9.41], "O54": [7.52, 6.92, 0.5], "O55": [7.28, 5.79, 4.95], "O56": [7.12, 2.6, 1.53], "O57": [4.32, 2.18, 9.01], "O58": [5.87, 4.69, 10.51], "O59": [2.36, 0.46, 9.53], "O60": [0.76, 3.68, 10.27], "O61": [2.21, 8.35, 9.6], "O62": [2.5, 11.21, 5.72], "O63": [3.27, 2.7, 5.91], "O64": [0.99, 5.91, 0.66], "O65": [4.84, 1.06, 6.47], "O66": [6.5, 8.06, 8.6], "O67": [8.31, 7.91, 4.08], "O68": [3.19, 10.23, 2.58], "O69": [10.83, 6.69, 7.71], "O70": [9.93, 1.3, 1.49], "O71": [3.46, 3.32, 0.24], "O72": [1.38, 2.49, 1.76], "O73": [0.21, 10.65, 8.16], "O74": [9.12, 9.87, 2.11], "O75": [4.37, 1.33, 1.89], "O76": [9.16, 8.94, 8.51], "O77": [7.44, 1.4, 5.53], "O78": [3.6, 6.52, 1.88], "O79": [3.47, 8.83, 5.09], "O80": [0.75, 3.29, 4.92], "O81": [4.76, 11.59, 4.2], "O82": [8.56, 10.22, 5.97], "O83": [10.22, 3.71, 2.81], "O84": [2.68, 4.52, 3.42], "O85": [9.56, 3.7, 8.35], "O86": [0.22, 10.55, 10.66], "O87": [1.2, 8.28, 1.44], "O88": [0.59, 10.74, 3.11], "O89": [9.6, 1.49, 7.09], "Si90": [9.81, 7.2, 3.74], "Si91": [3.15, 6.04, 3.4], "Si92": [1.84, 3.57, 6.14], "Si93": [4.4, 7.53, 5.61], "Si94": [0.8, 0.15, 9.53], "Si95": [2.78, 9.71, 6.39], "Si96": [9.0, 1.84, 5.51], "Si97": [4.45, 11.24, 2.57], "Si98": [10.89, 7.21, 0.93], "Si99": [6.84, 7.2, 4.36], "Si100": [6.62, 3.7, 2.58], "Si101": [10.59, 2.44, 8.05], "Si102": [8.58, 5.79, 1.21], "Si103": [3.05, 5.69, 7.61], "Si104": [5.96, 10.59, 0.13], "Si105": [7.14, 1.05, 9.25], "Si106": [7.87, 4.06, 8.36], "Si107": [10.3, 4.21, 4.35], "Si108": [3.53, 1.07, 5.26], "Si109": [7.45, 4.24, 5.35], "Cl110": [1.98, 7.05, 3.89]}}, "gap_in_hse06_ev": 4.63, "gap_in_r2scan_ev": 3.72, "levels": [{"charges": "+1/0", "above_valence_edge_in_hse06_ev": 3.84, "below_conduction_edge_in_hse06_ev": 0.79, "above_valence_edge_in_r2scan_ev": 3.18, "notes_on_hse06": ["Here a carrier lies mainly on the film's atoms beyond the defect's first neighbours at charge 0, in a trap that the film has anyway or that the defect made."]}, {"charges": "0/−1", "above_valence_edge_in_hse06_ev": 3.87, "below_conduction_edge_in_hse06_ev": 0.77, "notes_on_hse06": ["Here a carrier lies mainly on the film's atoms beyond the defect's first neighbours at charge 0 and −1, in a trap that the film has anyway or that the defect made."]}], "states_in_hse06": [{"charge": "+1", "unpaired_electrons": 0, "lowest_of_the_charges_tried_at_fermi_levels": "below 3.84 eV", "formation_energy_in_hse06_ev": 1.39, "formation_energy_in_r2scan_ev": 1.97, "correction_included_in_hse06_ev": 0.19, "bonds_of_the_added_Cl": "Si at 2.38, Hf at 2.50, Hf at 2.65 Å", "unpaired_electrons_tried_in_either_method": [0], "starts": {"HSE06": 1, "r²SCAN": 8}, "largest_force_ev_per_angstrom": 0.023, "relaxed_positions_of_atoms_that_moved_over_0.15_angstrom": {"Hf1": [5.66, 6.11, 0.95], "Hf4": [1.68, 9.21, 3.2], "Hf13": [0.71, 6.91, 6.02], "Hf17": [3.19, 2.84, 2.21], "Hf18": [4.72, 8.26, 8.68], "N22": [5.03, 4.51, 2.32], "O42": [4.62, 6.98, 10.35], "O48": [4.47, 6.26, 4.43], "O56": [6.87, 2.71, 1.64], "O66": [6.61, 8.08, 8.46], "O72": [1.35, 2.34, 1.71], "O78": [3.72, 6.5, 1.73], "O79": [3.35, 8.72, 5.02], "O84": [2.78, 4.34, 3.43], "O87": [1.15, 8.44, 1.43], "Si91": [3.83, 5.52, 3.1], "Si100": [6.54, 3.87, 2.69], "Cl110": [1.85, 6.75, 3.63]}}, {"charge": "0", "unpaired_electrons": 1, "carriers": "some trapped elsewhere in the film", "lowest_of_the_charges_tried_at_fermi_levels": "above 3.84 eV and below 3.87 eV", "formation_energy_in_hse06_ev": 5.24, "formation_energy_in_r2scan_ev": 5.15, "bonds_of_the_added_Cl": "Si at 2.40, Hf at 2.55, Hf at 2.68 Å", "atoms_with_most_spin": [{"atom": "Hf8", "spin": 0.38, "from_the_added_atom_angstrom": 6.5, "bonds": "O at 1.93, O at 1.95, O at 2.05, O at 2.13, O at 2.34 Å"}, {"atom": "Hf3", "spin": 0.27, "from_the_added_atom_angstrom": 4.9, "bonds": "N at 2.07, O at 2.19, N at 2.20, O at 2.20, O at 2.25, O at 2.27, O at 2.52 Å"}], "other_minima": [{"uncorrected_energy_over_this_in_hse06_ev": 0.05, "unpaired_electrons": 1}], "unpaired_electrons_tried_in_either_method": [1], "starts": {"HSE06": 3, "r²SCAN": 12}, "largest_force_ev_per_angstrom": 0.025, "relaxed_positions_of_atoms_that_moved_over_0.15_angstrom": {"Hf1": [5.72, 6.06, 0.99], "Hf3": [9.36, 10.27, 4.25], "Hf4": [1.58, 9.3, 3.21], "Hf5": [0.36, 1.5, 3.38], "Hf6": [0.57, 8.48, 8.67], "Hf7": [5.64, 2.55, 7.48], "Hf8": [9.35, 10.63, 7.49], "Hf9": [5.72, 2.69, 0.18], "Hf10": [8.13, 7.64, 9.52], "Hf11": [2.83, 6.75, -0.22], "Hf12": [9.14, 11.16, 0.42], "Hf13": [0.78, 6.81, 6.0], "Hf14": [4.25, 0.01, 8.66], "Hf16": [6.26, 11.12, 5.68], "Hf17": [3.13, 2.77, 2.17], "Hf18": [4.72, 8.27, 8.68], "Hf19": [2.67, 3.25, 9.33], "N21": [7.2, 2.71, 9.21], "N22": [5.03, 4.49, 2.36], "N23": [2.52, 5.38, 9.13], "N24": [4.85, 10.01, 9.87], "N28": [6.3, 11.78, 7.87], "N30": [6.73, 0.65, 10.83], "N33": [6.98, 4.13, 7.1], "N34": [4.0, 9.77, 7.32], "N36": [5.65, 10.27, 1.67], "N37": [9.59, 1.0, 4.47], "N38": [4.12, 6.84, 7.11], "O41": [5.85, 8.1, 5.35], "O42": [4.77, 7.03, 10.38], "O44": [2.47, 1.39, 3.7], "O45": [8.7, 0.15, 9.33], "O46": [7.5, 9.54, 0.03], "O47": [4.04, 3.98, 7.72], "O48": [4.42, 6.19, 4.41], "O49": [6.46, 3.68, 4.4], "O51": [7.15, 10.33, 3.89], "O52": [8.27, 5.7, 8.94], "O55": [7.31, 5.95, 5.11], "O56": [6.9, 2.69, 1.84], "O57": [4.53, 2.07, 9.19], "O58": [5.97, 4.51, 10.69], "O59": [2.34, 0.76, 9.56], "O61": [2.33, 8.23, 9.65], "O62": [2.4, 10.99, 5.5], "O63": [2.97, 2.53, 5.69], "O64": [1.05, 6.15, 0.57], "O65": [4.56, 1.0, 6.41], "O66": [6.62, 8.15, 8.42], "O69": [10.93, 6.58, 7.83], "O70": [9.68, 1.44, 1.45], "O72": [1.29, 2.31, 1.66], "O73": [0.48, 10.61, 8.3], "O74": [9.02, 10.05, 2.09], "O75": [4.47, 1.28, 1.76], "O76": [9.33, 8.84, 8.27], "O77": [7.2, 1.56, 5.77], "O78": [3.74, 6.43, 1.68], "O79": [3.34, 8.6, 5.01], "O80": [0.6, 3.27, 4.95], "O82": [8.12, 10.29, 6.05], "O84": [2.69, 4.32, 3.3], "O86": [0.12, 10.8, 10.79], "O87": [0.98, 8.62, 1.48], "O88": [0.39, 10.88, 3.22], "Si91": [3.79, 5.47, 3.07], "Si93": [4.36, 7.39, 5.53], "Si94": [0.82, 0.27, 9.66], "Si95": [2.72, 9.55, 6.27], "Si96": [8.79, 1.93, 5.57], "Si98": [10.91, 7.4, 0.91], "Si100": [6.54, 3.9, 2.81], "Si103": [3.24, 5.44, 7.52], "Si104": [6.08, 10.53, 0.04], "Si105": [7.27, 0.98, 9.26], "Si106": [7.93, 4.13, 8.51], "Si108": [3.35, 0.99, 5.14], "Si109": [7.42, 4.4, 5.52], "Cl110": [1.83, 6.78, 3.53]}}, {"charge": "−1", "unpaired_electrons": 2, "carriers": "some trapped elsewhere in the film", "lowest_of_the_charges_tried_at_fermi_levels": "above 3.87 eV", "formation_energy_in_hse06_ev": 9.1, "correction_included_in_hse06_ev": 0.15, "bonds_of_the_added_Cl": "Si at 2.39, Hf at 2.55, Hf at 2.66 Å", "atoms_with_most_spin": [{"atom": "Hf8", "spin": 0.38, "from_the_added_atom_angstrom": 6.4, "bonds": "O at 1.93, O at 1.95, O at 2.06, O at 2.10, O at 2.40 Å"}, {"atom": "Hf3", "spin": 0.28, "from_the_added_atom_angstrom": 4.9, "bonds": "N at 2.07, O at 2.19, O at 2.20, N at 2.20, O at 2.24, O at 2.28, O at 2.54 Å"}, {"atom": "Hf15", "spin": 0.26, "from_the_added_atom_angstrom": 5.3, "bonds": "O at 2.10, O at 2.12, N at 2.22, O at 2.23, N at 2.28, O at 2.38, N at 2.64, O at 2.70 Å"}, {"atom": "Hf6", "spin": 0.21, "from_the_added_atom_angstrom": 5.5, "bonds": "O at 2.06, O at 2.09, N at 2.09, O at 2.22, O at 2.25, N at 2.27 Å"}], "other_minima": [{"uncorrected_energy_over_this_in_hse06_ev": 0.23, "unpaired_electrons": 0}, {"uncorrected_energy_over_this_in_hse06_ev": 0.37, "unpaired_electrons": 2}], "unpaired_electrons_tried_in_either_method": [0, 2], "starts": {"HSE06": 3, "r²SCAN": 18}, "largest_force_ev_per_angstrom": 0.026, "relaxed_positions_of_atoms_that_moved_over_0.15_angstrom": {"Hf1": [5.69, 6.07, 0.96], "Hf3": [9.37, 10.29, 4.26], "Hf4": [1.59, 9.3, 3.21], "Hf5": [0.38, 1.51, 3.38], "Hf6": [0.63, 8.34, 8.72], "Hf7": [5.67, 2.55, 7.48], "Hf8": [9.48, 10.55, 7.49], "Hf9": [5.75, 2.68, 0.16], "Hf11": [2.76, 6.8, -0.25], "Hf12": [9.14, 11.18, 0.42], "Hf13": [0.79, 6.8, 5.99], "Hf14": [4.25, 0.02, 8.66], "Hf15": [10.82, 5.45, 9.62], "Hf16": [6.28, 11.11, 5.7], "Hf17": [3.14, 2.76, 2.16], "Hf19": [2.69, 3.24, 9.33], "N21": [7.24, 2.69, 9.2], "N22": [5.03, 4.5, 2.36], "N23": [2.54, 5.37, 9.12], "N24": [4.87, 10.05, 9.87], "N27": [10.15, 7.53, 10.31], "N28": [6.29, 11.77, 7.87], "N30": [6.79, 0.64, 10.83], "N33": [7.0, 4.11, 7.09], "N34": [4.01, 9.78, 7.31], "N36": [5.68, 10.28, 1.67], "N37": [9.59, 1.01, 4.46], "N38": [4.13, 6.84, 7.11], "N40": [1.44, 8.57, 6.8], "O42": [4.74, 7.01, 10.37], "O44": [2.48, 1.38, 3.7], "O45": [8.72, 0.08, 9.28], "O46": [7.52, 9.54, 0.06], "O47": [4.06, 3.97, 7.71], "O48": [4.42, 6.2, 4.4], "O49": [6.46, 3.67, 4.4], "O51": [7.16, 10.32, 3.91], "O55": [7.31, 5.94, 5.1], "O56": [6.88, 2.69, 1.85], "O57": [4.56, 2.07, 9.19], "O58": [5.99, 4.49, 10.69], "O59": [2.36, 0.8, 9.59], "O60": [0.9, 3.7, 10.34], "O61": [2.51, 8.33, 9.57], "O62": [2.41, 10.99, 5.5], "O63": [2.98, 2.53, 5.68], "O64": [1.04, 6.14, 0.66], "O65": [4.57, 1.0, 6.4], "O66": [6.6, 8.18, 8.47], "O69": [10.92, 6.52, 7.79], "O70": [9.66, 1.47, 1.43], "O71": [3.62, 3.28, 0.28], "O72": [1.3, 2.3, 1.67], "O73": [0.55, 10.56, 8.39], "O74": [9.03, 10.08, 2.1], "O75": [4.47, 1.27, 1.76], "O76": [9.37, 8.76, 8.2], "O77": [7.21, 1.56, 5.77], "O78": [3.71, 6.44, 1.66], "O79": [3.34, 8.61, 5.01], "O80": [0.6, 3.27, 4.96], "O82": [8.16, 10.34, 6.08], "O84": [2.69, 4.32, 3.28], "O86": [0.14, 10.87, 10.86], "O87": [1.0, 8.61, 1.47], "O88": [0.41, 10.89, 3.22], "Si91": [3.78, 5.49, 3.06], "Si93": [4.36, 7.39, 5.53], "Si94": [0.84, 0.28, 9.7], "Si95": [2.71, 9.54, 6.28], "Si96": [8.81, 1.92, 5.57], "Si98": [10.89, 7.4, 0.93], "Si100": [6.53, 3.91, 2.8], "Si103": [3.26, 5.43, 7.52], "Si104": [6.11, 10.54, 0.05], "Si105": [7.31, 0.95, 9.23], "Si106": [7.97, 4.12, 8.5], "Si108": [3.36, 0.99, 5.13], "Si109": [7.42, 4.39, 5.51], "Cl110": [1.83, 6.78, 3.54]}}]}